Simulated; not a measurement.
{"material": "amorphous W₅₀Mo₃₁Si₁₉", "nominal_atomic_percent": {"Mo": 31.0, "Si": 19.0, "W": 50.0}, "how_its_cells_were_made": "The learned potential PET-MAD-S 1.6 cooled 6 melts of about 100 atoms (starting temperature 2900 to 3300 K) at 32 to 37 K/ps, with its pressure corrected to DFT's, to 45% of their starting temperature, and then to 300 K in a few ps. VASP, in r²SCAN at one k-point, without spin, then relaxed each glass's atoms and volume at 0 K. So fast a quench leaves more disorder than a real glass has, and the composition may really crystallise or unmix.", "cell": "Number 2 of 4. One cell's values scatter about the glass's.", "atoms_in_the_cell": {"Mo": 31, "Si": 19, "W": 50}, "structure": {"method": "A learned potential's quench, relaxed in r²SCAN by VASP.", "cubic_cell_side_angstrom": 11.585, "positions_angstrom": {"Mo": [[6.34, 3.85, 2.7], [2.58, 3.88, 9.52], [2.69, 1.57, 1.89], [4.92, 5.66, 0.9], [2.78, 7.53, 4.16], [4.67, 8.66, 1.74], [10.47, 4.59, 0.99], [0.21, 7.74, 9.1], [1.5, 5.52, 7.93], [5.61, 8.16, 8.63], [5.55, 11.19, 5.41], [11.51, 5.02, 10.18], [4.61, 5.35, 7.88], [1.62, 3.11, 4.0], [9.45, 8.5, 3.51], [9.6, 8.39, 6.33], [8.47, 8.71, 8.87], [8.57, 3.06, 4.73], [2.45, 7.25, 1.41], [6.77, 4.76, 5.52], [0.07, 7.1, 0.1], [8.93, 9.52, 0.53], [3.79, 0.62, 6.97], [6.56, 6.34, 10.21], [5.41, 7.13, 5.83], [7.02, 9.31, 3.67], [8.47, 11.14, 5.36], [6.68, 3.06, 11.16], [0.02, 6.39, 2.77], [4.82, 2.33, 4.27], [9.7, 2.56, 11.01]], "Si": [[2.15, 1.32, 8.9], [4.84, 4.45, 10.26], [6.69, 4.08, 8.47], [3.08, 6.81, 6.52], [2.37, 5.38, 3.05], [3.89, 3.68, 2.19], [10.68, 4.0, 3.5], [5.0, 3.3, 6.52], [6.54, 10.51, 1.62], [2.81, 1.06, 4.62], [9.55, 7.1, 1.43], [7.71, 7.13, 4.92], [4.63, 9.06, 4.34], [2.39, 9.71, 2.2], [4.54, 7.82, 10.95], [5.91, 0.64, 10.47], [8.73, 11.06, 9.83], [10.56, 10.04, 7.91], [2.19, 6.31, 10.47]], "W": [[11.26, 3.55, 5.98], [2.14, 9.0, 11.05], [9.54, 11.18, 2.79], [0.97, 11.52, 3.19], [11.16, 0.62, 9.25], [8.57, 5.5, 3.1], [4.9, 2.24, 8.73], [5.57, 1.55, 1.51], [10.56, 0.27, 0.42], [9.19, 6.99, 10.53], [7.13, 0.8, 3.5], [10.59, 1.49, 4.3], [7.04, 9.13, 6.46], [8.74, 2.54, 2.08], [6.5, 9.6, 10.76], [0.87, 2.46, 11.04], [4.03, 4.89, 4.81], [8.0, 1.79, 9.02], [2.52, 3.27, 6.75], [4.36, 11.23, 3.04], [7.1, 7.71, 1.18], [4.15, 10.95, 0.42], [5.73, 6.54, 3.17], [6.89, 1.75, 6.48], [1.87, 4.55, 0.77], [3.97, 10.87, 9.35], [4.11, 9.42, 6.9], [1.01, 5.7, 5.25], [11.56, 9.4, 1.52], [6.5, 11.02, 8.21], [9.86, 5.89, 5.28], [1.58, 11.51, 11.29], [2.37, 10.28, 5.18], [11.14, 10.61, 5.52], [7.76, 5.09, 0.74], [1.55, 10.36, 8.18], [7.74, 6.41, 7.52], [11.57, 2.16, 1.86], [11.01, 9.74, 10.42], [9.74, 1.25, 6.93], [0.05, 3.05, 8.47], [7.9, 0.61, 0.43], [8.87, 4.55, 9.69], [3.73, 2.03, 11.1], [8.86, 3.77, 7.17], [10.46, 5.9, 7.8], [2.98, 7.97, 8.76], [0.91, 8.18, 6.61], [0.98, 1.08, 6.46], [0.39, 8.66, 4.02]]}}, "density": {"method": "The volume that VASP's r²SCAN gave after the learned potential's quench.", "known_error": "Against 31 measured amorphous metals it was 3% high on average, and its root-mean-square error in a change was 9%.", "g_per_cm3": 13.6}, "resistivity": {"method": "Calculated by the Kubo–Greenwood formula, in r²SCAN without spin, by our plane-wave PAW DFT code, at 500 eV on a shifted 3×3×3 mesh. The formula's delta function is broadened to a half-width of 0.1 eV at 1/e of its height. The conductivity is averaged over the axes. The structure is VASP's relaxed one, with no thermal motion, so the temperature enters only by the Fermi function. Spin–orbit coupling, localisation beyond the cell, and a real sample's impurities, voids and surfaces are left out.", "known_error": "It narrowly missed our bar on 93 measured amorphous metals with under 40% of Mn, Fe and Co. It was about 10% low on average, and the root-mean-square error of the logarithm was 26% (32% among films), against 53% for one constant. By a split made afterwards, the 71 that are based on transition metals give 21% against 28%, with 83% of clearly different pairs in the right order, where our bar is 85%. All ten that measure over 300 µΩ cm came out at 0.4 to 0.7 of that. Only one of the 93 held nitrogen, and none was a boride or phosphide of an early transition metal.", "at_300_k_microohm_cm": 150.0, "at_other_broadenings_microohm_cm": {"0.05 eV": 153.0, "0.2 eV": 146.0, "0.4 eV": 140.0}, "notes_on_the_results": {"cautions": ["Among the checked alloys that were calculated at 100 to 200 µΩ cm, one constant did as well as this method (22%), so a small difference from another such alloy may not be real."]}}, "density_of_states": {"method": "Our sums over the same levels, in r²SCAN without spin, by our plane-wave PAW DFT code, each broadened by exp(−x²/s²) with s = 0.15 eV, and counting both spins.", "known_error": "It wasn't checked against measurements. A measured Sommerfeld coefficient is larger than the bare one, by the electrons' coupling to vibrations and spins.", "at_the_fermi_level_per_ev_and_atom": 0.62}, "run_times": ["r²SCAN ground state and Kubo–Greenwood sums in our DFT code (100 atoms): 260 s on 16 vCPUs (AMD EPYC)."]}